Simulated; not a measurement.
{"formula": "Ba2(C2O4)2·7H2O", "space_group": "C2/c", "property": "relaxed structure and formation energy", "method": {"name": "r²SCAN+rVV10", "program": "dft", "known_error": "On molecular and organic crystals with hydrogen in our tests, none with a Hubbard U, it put 14 formation energies 0.1 eV per atom below their measured enthalpies, and made volumes 5% too small, on average. Its competing phases and elements may have used any of our builds. Put on one zero, their energies agreed within 0.13 meV per atom in nine of ten, but about one magnetic run in fifty ended in another state."}, "notes": ["The hull is built from a list of measured and predicted phases of these elements, in the same method. Most of those were relaxed by a learned potential and then loosely by DFT, which in a few left the potential's cell as it was.", "The formation energy leaves out zero-point energy, which matters with so much hydrogen.", "A label such as H1 counts that element's sites, in the structure's order.", "The formation energy is relative to bcc Ba, H₂ molecules, graphite and O₂ molecules.", "Our list of phases has no other structure of this formula, so none was compared.", "The gap in r²SCAN+rVV10 is typically 20 to 30% too narrow, by our tests."], "structure": {"cell": {"a": 13.329, "b": 7.482, "c": 14.893, "beta": 113.34}, "sites": [["Ba", "8f", 0.179, 0.0591, 0.2798], ["H", "8f", 0.0185, 0.3833, 0.3058], ["H", "8f", 0.024, 0.0943, 0.415], ["H", "8f", 0.0273, 0.1101, 0.9066], ["H", "8f", 0.0625, 0.3441, 0.6858], ["H", "8f", 0.121, 0.3625, 0.7981], ["H", "8f", 0.1409, 0.1746, 0.5802], ["H", "8f", 0.2387, 0.0769, 0.5715], ["C", "8f", 0.0877, 0.3219, 0.0471], ["C", "8f", 0.1299, 0.4256, 0.9783], ["O", "4e", 0, 0.3029, 0.25], ["O", "8f", -0.0024, 0.2416, 0.0066], ["O", "8f", 0.0282, -0.0019, 0.3709], ["O", "8f", 0.0713, 0.4198, 0.8878], ["O", "8f", 0.1303, 0.3121, 0.7411], ["O", "8f", 0.1467, 0.3227, 0.1363], ["O", "8f", 0.2113, 0.1219, 0.62], ["O", "8f", 0.2197, 0.5036, 0.0171]], "relaxed_in": "r²SCAN+rVV10", "before_relaxation": {"source": "a calculated one from the Materials Project", "space_group": "C2/c", "cell": {"a": 13.512, "b": 7.853, "c": 15.07, "beta": 113.43}, "sites": [["Ba", "8f", 0.182, 0.0598, 0.281], ["H", "8f", 0.0112, 0.3847, 0.3043], ["H", "8f", 0.0215, 0.0936, 0.4142], ["H", "8f", 0.0294, 0.1025, 0.9038], ["H", "8f", 0.0629, 0.3314, 0.687], ["H", "8f", 0.1198, 0.3509, 0.7992], ["H", "8f", 0.1417, 0.1705, 0.5763], ["H", "8f", 0.2426, 0.0787, 0.5715], ["C", "8f", 0.0879, 0.3143, 0.0466], ["C", "8f", 0.1272, 0.4138, 0.9769], ["O", "4e", 0, 0.3072, 0.25], ["O", "8f", 0.0019, 0.2266, 0.0078], ["O", "8f", 0.0279, 0.0041, 0.369], ["O", "8f", 0.0694, 0.4019, 0.8864], ["O", "8f", 0.1314, 0.3048, 0.7426], ["O", "8f", 0.1451, 0.3241, 0.1361], ["O", "8f", 0.2138, 0.1281, 0.6177], ["O", "8f", 0.2143, 0.4963, 0.0141]]}}, "values": {"formation_energy_eV_per_atom": -1.448, "energy_above_hull_meV_per_atom": 24, "cohesive_energy_eV_per_atom": 4.61, "band_gap_eV": 4.11, "gap_is_direct": true, "least_direct_gap_eV": 4.11, "density_g_per_cm3": 2.81, "volume_Å3_per_atom": 9.74, "magnetic_order": "none", "dimensions_of_bonding": 2, "is_polar": false, "nearest_neighbours_Å": {"H–O": 0.97, "C–O": 1.25, "Ba–O": 2.79}, "neighbours": {"Ba": "10 O at 2.79 to 2.91 Å", "H1, H3, H4, H5 and H6": "1 O at 0.97 to 0.98 Å, facing 1 O at 1.76 to 1.95 Å (O–H···O 153 to 171°)", "H2 and H7": "1 O at 0.99 Å, facing 1 O at 1.71 Å (O–H···O 172 to 177°)", "C1 and C2": "2 O at 1.25 to 1.26 Å (126° apart) and 1 C at 1.56 Å", "O1, O3, O5 and O7": "2 H at 0.97 to 0.99 Å (103 to 104° apart) and 2 Ba at 2.82 to 2.91 Å (Ba–O–Ba 100 to 104°)", "O2 and O4": "1 C at 1.26 Å", "O6": "1 C at 1.25 Å and 2 Ba at 2.79 and 2.81 Å", "O8": "1 C at 1.25 Å and 1 Ba at 2.81 Å"}, "lowest_mixture_of_other_formulas": [{"formula": "H2O", "space_group": "R-3", "share_of_atoms": 0.6, "formation_energy_eV_per_atom": -1.067, "structure_is_from": "the Materials Project"}, {"formula": "BaCO3", "space_group": "Pnma", "share_of_atoms": 0.286, "formation_energy_eV_per_atom": -2.494, "structure_is_from": "the Materials Project"}, {"formula": "CO2", "space_group": "Pa-3", "share_of_atoms": 0.086, "formation_energy_eV_per_atom": -1.384, "structure_is_from": "the Materials Project"}, {"formula": "C", "share_of_atoms": 0.029}], "energy_above_that_mixture_meV_per_atom": 24}, "notes_on_the_results": {"notes": ["DFT reaches this structure both by itself and after a learned potential has taken the relaxation's first steps. No distortion of lower symmetry was looked for, except any that an order of spins or orbitals brings, so the crystal may be unstable against one.", "Through its 10 O, Ba shares faces with 3 Ba. That count leaves out C.", "The strongest bonds, judged by their lengths, form layers, and the shortest contact between those is H–O at 1.71 Å. Between atoms other than H it is O–O at 2.70 Å.", "The relaxed crystal is itself among the listed phases, one from the Materials Project, and the Materials Project or the COD lists a sample in its space group.", "No moments survive from a start with parallel spins.", "The band gap is direct, at a point near k = (0.85, 0.01, −0.43). The conduction bands are as low at a point near k = (0.7, 0.23, −0.13), to within 0.01 eV. Here k is in the reciprocal axes of the conventional cell."]}, "run_times": {"relaxation_and_ground_state": ["The learned potential PET-MAD, first guess at the structure, which DFT may not use (70 atoms): 29 s on 4 vCPUs (Intel Xeon).", "r²SCAN+rVV10 single point (70 atoms, 15 k-points, spin-polarised): 3 s on one H100 GPU.", "r²SCAN+rVV10 single point (70 atoms, 15 k-points, spin-polarised): 10 s on 16 vCPUs (AMD EPYC).", "r²SCAN+rVV10 relaxation, 2 runs (70 atoms, 15 k-points): 5 s (7 steps) and 5 s (8 steps) on one H100 GPU.", "r²SCAN+rVV10 relaxation, 2 runs (70 atoms): 17 s (15 k-points, 5 steps) and 32 s (64 k-points, 2 steps) on 16 vCPUs.", "r²SCAN+rVV10 single point with band energies, 2 runs (70 atoms, 15 k-points): 29 s (bands at 54 k-points) and 30 s (bands at 51 k-points) on 16 vCPUs (AMD EPYC).", "r²SCAN+rVV10 single point with band energies (70 atoms, 15 k-points, bands at 41 k-points): 3 s on one H100 GPU.", "Together these used 33 vCPU-minutes and 17 s of an H100."]}}